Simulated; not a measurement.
{"formula": "NdAsO4", "space_group": "I4_1/a", "property": "electronic permittivity and Born charges", "method": {"name": "HSE06 perturbation theory, with the ions held, on the structure from r²SCAN", "program": "our DFT code", "known_error": "In our tests of HSE06 on 19 crystals without moments, the electronic permittivity was typically 2% from the measured one, and at worst 35% too low, but no tested crystal had 4f in the core."}, "notes": ["The indices and the reflectance, at normal incidence, hold well below the gap and above the vibrations, and the polarisability is by Clausius and Mossotti's relation. A single permittivity is a mean over directions, and the single index and the reflectance follow from the mean electronic permittivity. The principal indices are listed lowest first, and the birefringence is their spread.", "Tensors have x along a and y in the plane of a and b, and a Born tensor is that of the atom at its site's listed position, with a row for each direction of the field.", "The structure's stability wasn't tested in HSE06.", "The remaining notes are on the crystal's structure and ground state.", "Nd is calculated as trivalent, with its 4f electrons held in the core, so their moment and levels are left out. Its PAW file is pslibrary's, regenerated with an added f projector that was set by agreement with VASP.", "The gap in r²SCAN is usually too narrow, but the 4f levels that are left out, above all Pr's and Tb's, can really lie inside a wide gap, and make the real one narrower still."], "structure": {"origin_choice": 2, "cell": {"a": 5.121, "c": 11.634}, "sites": [["Nd", "4a", 0, 0.25, 0.125], ["As", "4b", 0, 0.25, 0.625], ["O", "16f", 0.1351, 0.004, 0.7024]], "relaxed_in": "r²SCAN", "starting_structure": "a calculated one from the Materials Project"}, "values": {"electronic_permittivity": 3.54, "refractive_index": 1.88, "principal_refractive_indices": [1.866, 1.89, 1.89], "birefringence": 0.024, "reflectance_below_the_gap": 0.094, "electronic_polarisability_Å3_per_formula_unit": 8.35, "electronic_permittivity_tensor": [[3.57, 0, 0], [0, 3.57, 0], [0, 0, 3.48]], "born_charges_e": [{"site": "Nd", "mean": 4.16, "tensor": [[4.16, -0.05, 0], [0.05, 4.16, 0], [0, 0, 4.15]]}, {"site": "As", "mean": 3.89, "tensor": [[4.01, 0.08, 0], [-0.08, 4.01, 0], [0, 0, 3.66]]}, {"site": "O", "mean": -2.01, "tensor": [[-1.88, 0.5, 0.01], [0.52, -2.21, 0.51], [-0.04, 0.55, -1.95]]}]}, "ground_state": {"method": "r²SCAN", "program": "our DFT code", "energy_above_hull_meV_per_atom": 0, "magnetic_order_without_4f_moments": "none"}, "notes_on_the_results": {"notes": ["The field's first k-mesh was too coarse, so HSE06's response is from a finer one."]}, "run_times": {"this_property": ["Our DFT code, HSE06 single point (12 atoms, 16 k-points): 17 s on 16 vCPUs (AMD EPYC).", "Our DFT code, HSE06 DFPT permittivity and Born charges with their ground state, 2 runs (12 atoms): 3.0 min (16 k-points) and 5.0 min (75 k-points) on 16 vCPUs (AMD EPYC).", "Together these used 2.2 vCPU-hours."]}}